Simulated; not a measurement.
{"formula": "RbCuCdO2", "space_group": "P2/c", "property": "effective masses", "method": {"name": "r²SCAN without spin–orbit coupling or phonons, as the bare bands' conductivity masses, averaged over each edge's carriers at 300 K", "program": "The DFT code and BoltzTraP2 26.3.1", "known_error": "In our tests against HSE06 with spin–orbit coupling, r²SCAN's mean masses were 8% off for the electrons of 12 semiconductors and 13% off for the holes of nine, which were mostly too light."}, "notes": ["A carrier's mass is the harmonic mean over directions.", "The distance to the next band is the least at one k-point, among the states within 0.1 eV of the edge.", "Coordinates of k are in the reciprocal axes of the conventional cell.", "The remaining notes are on the crystal's structure and ground state.", "r²SCAN binds monovalent Cu in oxides too weakly against divalent Cu and the metal, by about 0.1 eV for each Cu atom in our test against measurement. So it makes Cu₂O unstable against CuO and Cu, though the real one is stable.", "r²SCAN puts Cu's and Ag's filled d levels too high, so such a compound's gap is typically 0.8 to 1.5 eV too narrow, and can close."], "structure": {"cell": {"a": 6.362, "b": 4.597, "c": 6.445, "beta": 102.82}, "sites": [["Rb", "2e", 0, 0.2799, 0.25], ["Cu", "2b", 0.5, 0.5, 0], ["Cd", "2f", 0.5, 0.9815, 0.25], ["O", "4g", 0.2983, 0.2142, 0.9639]], "relaxed_in": "r²SCAN", "starting_structure": "a calculated one from the Alexandria database"}, "values": {"electron_mass_mₑ": 0.92, "electron_masses_by_direction_mₑ": {"at 2° from a": 0.71, "at 2° from the normal to the ab plane": 0.79, "along b": 1.7}, "electron_density_of_states_mass_mₑ": 1.0, "effective_density_of_conduction_states_at_300_K_per_cm3": 2.5e+19, "conduction_bottom_at": "Γ", "distance_to_the_next_conduction_band_eV": 1.48, "hole_mass_mₑ": 2.4, "hole_masses_by_direction_mₑ": {"at 2° from c": 1.6, "along b": 2.3, "at 2° from the normal to the bc plane": 6.1}, "hole_density_of_states_mass_mₑ": 2.7, "effective_density_of_valence_states_at_300_K_per_cm3": 1.1e+20, "valence_top_at": "zone-boundary point k = (0, 0.5, 0)", "distance_to_the_next_valence_band_eV": 0.0}, "ground_state": {"method": "r²SCAN", "program": "dft", "energy_above_hull_meV_per_atom": 48, "magnetic_order": "none"}, "run_times": {"this_property": ["r²SCAN single point with band energies (10 atoms, 54 k-points, bands at 88 k-points): 17 s on 4 vCPUs (Intel Xeon).", "r²SCAN single point with band energies, 4 runs (10 atoms, 54 k-points): from 5 s (bands at 258 k-points) to 14 s (bands at 320 k-points) on 16 vCPUs, summing to 36 s.", "BoltzTraP2, band interpolation and Boltzmann transport (10 atoms, 5 bands, 599 irreducible k-points): 6 s on 4 vCPUs (Intel Xeon).", "Together these used 11 vCPU-minutes."]}}